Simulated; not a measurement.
{"property": "capture of carriers at a defect's level", "host": "bixbyite In₂O₃", "formula": "In2O3", "space_group": "Ia-3", "defect": "Al on a site of In next to N on a site of O", "symbol": "Al_In–N_O", "level": "(+3/+2)", "lies_on": "site 2 of In's 2 kinds (6 O at a mean 2.19 Å in the crystal)", "method": "Every value is calculated by DFT, and not measured, in our plane-wave PAW DFT code. Each is under its method's name: the screened hybrid HSE06; DD-r²SCAN, which is r²SCAN with a share of 1/ε∞ = 0.232 of unscreened exact exchange; the middle-range hybrid HISS; or plain r²SCAN, whose gap is too narrow. The cell has 160 sites, on r²SCAN's lattice, with one mean-value k-point and smooth cutoffs centred on 510 eV (HSE06 and HISS) and 540 eV (DD-r²SCAN and r²SCAN). Each charge's start came from a search of many sites, shapes and spins in r²SCAN and HSE06, on an earlier build. HSE06 relaxed those starts. To find two states that a downhill path joins, one charge's structure is then given the other charge and relaxed. Each method relaxed both states at those spins, and followed each along the line through the minima, with closed shells kept unpolarised. Lower electronic states were searched for at both minima's structures, and not at the other points. The points take a looser SCF tolerance than the default, which moved a test's energy by under 0.2 meV. Where the carrier leaves its orbital on the defect, the difference of the two curves is extended as a straight line. Levels have Kumagai and Oba's correction (Phys. Rev. B 89, 195205), and count from that method's own band edges. The ions beyond the cell are added, as a second vibration that a point charge displaces, to the relaxation energies, Huang–Rhys factors, light, barriers and cross-sections. Cross-sections follow Alkauskas, Yan and Van de Walle (Phys. Rev. B 90, 075202), on each method's anharmonic curves. All take HSE06's electron–phonon coupling with the bands within 26 meV of the edge, uncorrected for the cell's charge, and a point charge's Sommerfeld factor at HSE06's harmonic mean mass. That analysis is by our own code. There is no spin–orbit coupling, dispersion term, vibrational entropy or narrowing of the gap by vibrations.", "lab_check": {"result": "This kind missed most of the marks that were set before it was compared with measurements. Only its levels passed. The figures are HSE06's, mostly for Si, Ge and GaN, and no gate oxide or silicon nitride was checked.", "levels": "Passed in HSE06 and DD-r²SCAN, and missed in the other two. 55 of 57 were found, and missed by 0.13 eV on average (10% of the gap), and by up to 0.67. DD-r²SCAN's missed by 0.13, HISS's by 0.18 and r²SCAN's by 0.28. Differences within a host missed by 0.14 eV, which is 90% of their mean size, though those over 0.2 eV had the right sign in 93% of pairs. The only three in oxides (Ga₂O₃ and ZnO) were all about 0.4 eV too shallow (34 to 71% of their depth). HSE06's gaps of GaN and AlN are 8% too narrow, and the other hybrids' 5 to 16% too wide. Oxides' gaps may be further off.", "relaxation_energies": "Missed. 20 were too large by 0.17 eV on average (53% of the measured mean), as an offset and not a factor, and the other hybrids' were larger still. In GaN about 0.07 eV of that comes from how the measured ones are defined. Changes within a host were good to 28%, and those over 0.1 eV had the right sign in 96% of pairs. Ten phonon energies were 37% too low, largely as they leave out the ions beyond the cell.", "light": "Missed. All 16 energies were too low, by 0.45 eV on average (17%; DD-r²SCAN's missed by 12% and HISS's by 11%) and by up to 1.3 in ZnO, though changes over 0.2 eV within a host all had the right sign. Ten widths in GaN were within 11% on average, but their order was unreliable.", "cross_sections": "Missed badly. 30 of 44 got a value. The 16 that release under three times their relaxation energy were off by a median factor of 10, and by up to 10⁵. The other 14 were off by a median factor of about 6,000, and by up to 10¹⁰ or more, nearly all too low, as were all 7 at attractive centres.", "barriers": "Missed. The cross-sections' own had a value for only 11, which missed by 0.02 eV on average, or as much as their size. Of the 16 classical barriers on the curves, 8 were under 0.1 eV, and the rest were 0.12 to 2.3 eV. So a high barrier or a small cross-section here doesn't show that the real capture is slow."}, "known_error": "A random sample, of 69 levels of 25 defects, was repeated in HSE06 in a cell about twice as large, at one k-point. In gaps over 2 eV the levels moved by 0.3% of the gap on average, the relaxation energies by 1.5% of their mean and the barriers by 5% of theirs. In narrower gaps those were 1.3%, 7% and 27%, the last mostly in a few cases. Cross-sections typically moved under twofold, but at worst by over 10⁵ (in Ge). By the later, fuller set of those repeats, about one in nine distances between the minima, and one in seven Huang–Rhys factors, moved by 10% or more. Searching 26 crossings in all coordinates changed their barriers by about 20% of their mean, and lowered 5 by over 0.1 eV. In a small cell, VASP's HSE06 repeated 172 sums of the two relaxation energies to 0.3% of their mean in the wider gaps, and to 0.5% in the narrower. In one more it ended in another electronic state, and was 55% higher. A barrier that rests on an extended curve is rough. Searching 61 defects again, with three times the random moves, found a lower state at 7 of their 183 stable charges (4%).", "definitions": "Q is the mass-weighted distance along the straight line from the higher charge's minimum (x = 0) to the lower's (x = 1). A charge's relaxation energy is its energy at the other's structure above its own minimum. Its phonon energy is from the cell's curvature along Q about that minimum, and its Huang–Rhys factor counts the phonons in its relaxation. A barrier on the curves is the least classical energy at which the two states meet, with the carrier at its band's edge. Tunnelling or a crossing off the line can make a real activation energy far lower, and a repulsive centre's field adds to it. Marcus's is (released − λ)²/4λ, for the mean relaxation energy λ, where the two are within twofold. A capture is inverted if it releases more than the final charge's relaxation energy. Light's energies are vertical ones, between the level and that band's edge. They're given where they lie in the gap and both charges keep the carrier on the defect, and don't show that it glows. A width is at half height, for a Gaussian. It takes one vibration along the line for all those in the cell, and so is narrower than they would give wherever soft and stiff ones both take part. A cross-section is for direct capture by many phonons alone, into one final structure, and is the coefficient over √(3kT/m), with the density-of-states mass. It leaves out capture through excited or hydrogen-like states, other vibrations, Auger capture and light, so a real one can be far larger. The carrier is taken to be in its band, though many oxides trap holes by themselves. A host's atom between the sites, with an empty site beside it, has sometimes just swung aside by about 1 Å, with its bonds whole. A small v is a vacancy.", "notes_with_values_in_HSE06_unless_they_name_another_method": ["In this host HSE06 traps a hole with no defect, about 0.12 eV from its band's edge. So a defect binds one only by as much as its level is deeper than that.", "Some of these results are doubtful; see the notes after them."], "band_gap_eV": {"HSE06": 2.6, "DD-r²SCAN": 3.52, "HISS": 3.55, "r²SCAN": 1.67}, "level_above_valence_band_eV": {"HSE06": 1.35, "DD-r²SCAN": 1.86, "HISS": 1.87, "r²SCAN": 0.56}, "distance_between_the_minima_u½Å": {"HSE06": 3.62, "DD-r²SCAN": 3.53, "HISS": 3.59, "r²SCAN": 3.43}, "longest_move_of_an_atom_Å": {"HSE06": 0.24, "DD-r²SCAN": 0.23, "HISS": 0.24, "r²SCAN": 0.22}, "part_of_each_relaxation_energy_from_ions_beyond_the_cell_eV": 0.22, "states": [{"charge": 3, "net_spin_μB": 2, "structure_in_HSE06": "One Al lies 0.60 Å from a 6-fold site of In, with 4 O at 1.82 to 1.90 Å and 1 N at 2.01 Å. One N lies between the sites, with 1 O at 1.23 Å and 1 Al at 2.01 Å. A 4-fold site of O is empty, 2.57 Å from the Al and 1.21 Å from the N. Those two atoms are 2.01 Å apart. Of the host's other atoms, these have drawn apart: O–In from 2.23 to 2.94 Å.", "relaxation_is_a_rough_one_from_an_extended_curve_in": "r²SCAN", "relaxation_energy_eV": {"HSE06": 1.35, "DD-r²SCAN": 1.44, "HISS": 1.54, "r²SCAN": 1.13}, "phonon_energy_meV": {"HSE06": 28, "DD-r²SCAN": 29, "HISS": 30, "r²SCAN": 27}, "Huang_Rhys_factor": {"HSE06": 44.0, "DD-r²SCAN": 45.0, "HISS": 47.0, "r²SCAN": 36.0}}, {"charge": 2, "net_spin_μB": 1, "structure_in_HSE06": "One Al lies 0.46 Å from a 6-fold site of In, with 4 O at 1.85 to 1.96 Å and 1 N at 1.91 Å. One N lies between the sites, with 1 O at 1.36 Å, 1 Al at 1.91 Å and 1 In at 2.53 Å. A 4-fold site of O is empty, 2.45 Å from the Al and 1.19 Å from the N. Those two atoms are 1.91 Å apart.", "relaxation_is_a_rough_one_from_an_extended_curve_in": "HSE06, DD-r²SCAN and r²SCAN", "relaxation_energy_eV": {"HSE06": 1.29, "DD-r²SCAN": 1.36, "HISS": 1.42, "r²SCAN": 1.1}, "phonon_energy_meV": {"HSE06": 28, "DD-r²SCAN": 29, "HISS": 29, "r²SCAN": 27}, "Huang_Rhys_factor": {"HSE06": 42.0, "DD-r²SCAN": 43.0, "HISS": 44.0, "r²SCAN": 35.0}}], "electron_capture": {"reaction": "Al_In–N_O(+3) + e⁻ → Al_In–N_O(+2)", "centre": "attractive", "energy_released_eV": {"HSE06": 1.25, "DD-r²SCAN": 1.66, "HISS": 1.68, "r²SCAN": 1.1}, "barrier_rests_on_an_extended_curve_in": "HSE06, DD-r²SCAN, HISS and r²SCAN", "barrier_on_the_curves_eV": {"HSE06": 0.0, "DD-r²SCAN": 0.02, "HISS": 0.01, "r²SCAN": 0.0}, "Marcus's_barrier_eV": {"HSE06": 0.0, "DD-r²SCAN": 0.01, "HISS": 0.01, "r²SCAN": 0.0}, "emitted_light_eV": {"HISS": 0.26}, "absorbed_light_that_frees_the_carrier_eV": {"DD-r²SCAN": 3.11, "HISS": 3.21}, "doubts_on_the_cross_section": "A value over 2.0e-13 cm² passes what s-wave scattering allows at 300 K, so it only shows that the capture is very fast.", "direct_multiphonon_cross_section_at_300_K_cm²": {"HSE06": 4.6e-13, "DD-r²SCAN": 2.8e-13, "HISS": 3.3e-13, "r²SCAN": 4.8e-13}, "its_range_among_the_hybrids_in_decades": 0.2, "in_HSE06": {"coupling_eV_per_u½Å": 0.037, "coupling_taken_at": "Al_In–N_O(+2)", "Sommerfeld_factor_at_300_K": 22.0, "coefficient_at_300_K_cm³_per_s": 1.2e-05, "cross_section_cm²": {"150 K": 1.1e-12, "450 K": 2.6e-13}, "its_activation_energy_near_300_K_eV": -0.04}}, "hole_capture": {"reaction": "Al_In–N_O(+2) + h⁺ → Al_In–N_O(+3)", "centre": "repulsive", "energy_released_eV": {"HSE06": 1.35, "DD-r²SCAN": 1.86, "HISS": 1.87, "r²SCAN": 0.56}, "barrier_on_the_curves_eV": {"HSE06": 0.0, "DD-r²SCAN": 0.03, "HISS": 0.02, "r²SCAN": 0.08}, "Marcus's_barrier_eV": {"HSE06": 0.0, "DD-r²SCAN": 0.04, "HISS": 0.03, "r²SCAN": 0.07}, "emitted_light_eV": {"DD-r²SCAN": 0.41, "HISS": 0.33}, "absorbed_light_that_frees_the_carrier_eV": {"HISS": 3.29}, "no_cross_section": "No usable electron–phonon coupling was obtained."}, "agreement_between_methods": {"the_level_lies": {"in the gap's upper half": "HSE06, DD-r²SCAN and HISS", "in the gap's lower half": "r²SCAN"}, "the_lower_barrier_on_the_curves_is": {"neither, within 0.05 eV or both too high": "HSE06, DD-r²SCAN and HISS", "the electron's": "r²SCAN"}, "the_electron's_capture_is": {"not inverted": "HSE06", "inverted": "DD-r²SCAN, HISS and r²SCAN"}, "the_hole's_capture_is": {"not inverted": "HSE06 and r²SCAN", "inverted": "DD-r²SCAN and HISS"}, "range_of_λ_among_the_hybrids_as_percent_of_its_mean": 11}, "atoms_in_HSE06": {"orbital_that_takes_the_carrier": "By Löwdin's projections at x = 0.5 and one k-point, which can make like atoms differ, it has 43% on N1 (mostly p) and 32% on O1 (mostly p), and 1% on the half of the atoms that is furthest from the defect.", "bonds_and_near_distances_that_change_most_Å_from_+3_to_+2": ["In1–N1 2.936 → 2.528", "O1–In5 2.483 → 2.279", "O1–N1 1.234 → 1.358", "Al1–N1 2.005 → 1.907", "In1–O9 2.091 → 2.188", "In4–O1 2.442 → 2.365"], "columns": "atom | place at x = 0, in Å from the defect's middle | move to x = 1, in Å | moments at x = 0 and 1, in μB | Bader charges likewise", "nearest_atoms": ["Al1 | -1.38 -0.37 0.41 | 0.15 0.00 -0.01 | 0.07 0.03 | 2.56 2.55", "N1 | 0.61 -0.20 0.26 | 0.03 -0.15 -0.18 | 1.05 0.63 | -0.23 -0.67", "O1 | 1.01 -1.00 1.11 | 0.02 -0.14 0.01 | 0.63 0.22 | -0.65 -0.84", "O2 | -1.91 0.96 -0.71 | 0.01 -0.01 0.00 | 0.01 0.00 | -1.45 -1.44", "O3 | -1.85 -1.72 1.56 | -0.01 0.02 -0.02 | 0.00 0.00 | -1.45 -1.44", "O4 | -1.56 -1.61 -1.01 | -0.03 -0.03 -0.04 | 0.02 0.02 | -1.43 -1.41", "O5 | -1.55 0.84 1.88 | 0.02 0.01 0.00 | 0.02 0.00 | -1.43 -1.42", "In1 | 2.21 -0.46 -2.19 | -0.13 -0.04 0.20 | 0.03 0.01 | 1.94 1.93", "In2 | -0.52 1.85 -2.17 | 0.00 0.00 0.00 | 0.00 0.00 | 1.94 1.94", "In3 | 2.25 2.27 0.22 | -0.01 -0.03 -0.02 | 0.03 0.02 | 1.94 1.94", "O6 | 0.71 3.12 -1.04 | 0.00 0.01 -0.01 | 0.01 0.01 | -1.29 -1.30", "O7 | 3.37 0.94 -1.07 | 0.05 0.00 0.01 | 0.01 0.00 | -1.29 -1.30", "O8 | 1.11 0.99 -3.29 | -0.01 -0.01 0.03 | 0.00 0.00 | -1.29 -1.30", "In4 | 2.25 -0.37 3.12 | -0.05 0.00 -0.09 | 0.02 0.02 | 1.97 1.98", "In5 | 2.27 -3.09 0.70 | -0.04 0.07 0.04 | 0.02 0.01 | 1.97 1.98", "O9 | 3.48 -1.41 -3.56 | -0.05 0.04 0.08 | 0.00 0.00 | -1.31 -1.31"]}, "curves_in_HSE06": {"columns": "x | Q in u½Å | the cell's energy in eV above its own minimum, of Al_In–N_O(+3) | of Al_In–N_O(+2). Brackets mark a point that the curve leaves out, as one charge's electrons are changing their state there or before it, and a dash one that wasn't obtained.", "points": ["-1.49 | -5.38 | 2.574 | –", "-1.08 | -3.92 | 1.393 | –", "-0.71 | -2.56 | 0.599 | –", "-0.34 | -1.25 | 0.142 | (1.247)", "0.00 | 0.00 | 0.000 | (0.988)", "0.25 | 0.91 | 0.074 | 0.612", "0.50 | 1.81 | 0.293 | 0.281", "0.75 | 2.72 | 0.651 | 0.072", "1.00 | 3.62 | 1.132 | 0.000", "1.35 | 4.90 | (1.949) | 0.153", "1.69 | 6.12 | (2.566) | 0.619", "2.02 | 7.31 | – | 1.426", "2.34 | 8.48 | – | 2.637"]}, "host_crystal": {"primitive_cell_Å": ["5.0785 5.0785 5.0785", "5.0785 -5.0785 -5.0785", "-5.0785 5.0785 -5.0785"], "supercell_matrix": [[-1, 1, 0], [-1, -1, -2], [-1, -2, -1]], "nearest_image_Å": 14.4, "means_over_directions_in_r²SCAN": {"optical_permittivity": 4.31, "static_permittivity": 10.5, "mean_longitudinal_optical_phonon_meV": 70}, "masses_of_one_band_and_valley_in_HSE06": {"electron": {"density_of_states": 0.22, "harmonic_mean": 0.22}, "hole": {"density_of_states": 5.0, "harmonic_mean": 4.4}}}, "notes_on_the_results": {"notes_with_values_in_HSE06_unless_they_name_another_method": ["This Al_In–N_O(+3) lies 0.09 eV above the lowest that was found at that charge, and so is metastable. The level between the two charges' lowest states is at 1.44 eV from the valence band's edge.", "In Al_In–N_O(+3), N has left its site.", "In Al_In–N_O(+2), N has left its site."]}, "run_times": ["HSE06 relaxation and search for lower electronic states in our DFT code, 4 runs (160 atoms): 29 to 50 s each on one H100.", "HSE06 in our DFT code: both charges' relaxations, the points of both curves, and the searches for lower electronic states (160 atoms): 259 s on one H100.", "HSE06 relaxation of the perfect supercell, and band edges in the primitive cell, in our DFT code (160 atoms): 18 s on one H200.", "HSE06 electron–phonon couplings with the band edges in our DFT code (160 atoms): 272 s on one H100.", "DD-r²SCAN in our DFT code: both charges' relaxations, the points of both curves, and the searches for lower electronic states (160 atoms): 315 s on one H100.", "DD-r²SCAN relaxation of the perfect supercell, and band edges in the primitive cell, in our DFT code (160 atoms): 17 s on one H100.", "HISS in our DFT code: both charges' relaxations, the points of both curves, and the searches for lower electronic states (160 atoms): 365 s on one H100.", "HISS relaxation of the perfect supercell, and band edges in the primitive cell, in our DFT code (160 atoms): 38 s on one H200.", "r²SCAN in our DFT code: both charges' relaxations, the points of both curves, and the searches for lower electronic states (160 atoms): 1,292 s on 32 vCPUs (Intel Xeon 6975P-C).", "r²SCAN relaxation of the perfect supercell, and band edges in the primitive cell, in our DFT code (160 atoms): 28 s on 32 vCPUs (AMD EPYC)."]}